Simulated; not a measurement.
{"formula": "NaLi3Pa2Te6", "space_group": "C2/m", "property": "refractive index and optical absorption", "method": {"name": "r²SCAN+rVV10 by independent particles, moved to HSE06's gap, without excitons, local fields, phonons or spin–orbit coupling", "program": "dft", "known_error": "We have no test on magnets, and in our tests on 54 other crystals with direct gaps over 1.2 eV, it missed the refractive index measured below the gap by 3% on average."}, "notes": ["Spin–orbit coupling, which is left out, splits a partly filled f shell, and may change the gap and this spectrum markedly.", "The onsets share the error of HSE06's gap. We have no test on such magnets, and in our tests on four magnetic dioxides of actinides HSE06 missed the measured gap by 0.3 eV on average.", "The remaining notes are on the crystal's structure and ground state.", "Few compounds of Pa have been made, so a missing competing phase is likelier than usual.", "A partly filled 5f shell has several states in r²SCAN, and a calculation can end in one that is up to 0.1 eV per atom above the lowest, with another gap and another ranking of the magnetic orders.", "With moments on an open 5f shell, the gap in r²SCAN+rVV10 was typically one to two thirds of HSE06's in our tests, both without spin–orbit coupling, which may narrow them.", "With spin–orbit coupling a gap in r²SCAN+rVV10 is usually too narrow, so it needn't be nearer the real one than the gap without.", "r²SCAN+rVV10 can choose the wrong magnetic order, or give one to a crystal that really has none."], "caution": "Some of these results are doubtful; see the notes after them.", "values": {"refractive_index_at_long_wavelengths": 2.68, "electronic_permittivity": 7.18, "refractive_index_at_589_nm": 2.96, "refractive_index_at_589_nm_by_polarisation": {"at 9° from c": 2.85, "at 26° from a": 3.01, "at 16° from b": 3.03}, "birefringence_at_long_wavelengths": 0.156, "birefringence_at_589_nm": 0.178, "abbe_number": null, "onset_of_direct_absorption_at_1_per_μm_eV": 1.54, "onset_above_band_gap_eV": 0.06, "onset_of_direct_absorption_at_10_per_μm_eV": 2.93, "direct_absorption_at_589_nm_per_μm": 0.63, "efficiency_of_an_ideal_solar_cell_0.5_μm_thick_by_direct_absorption_percent": 25.0}, "structure": {"cell": {"a": 18.76, "b": 4.412, "c": 8.754, "beta": 102.66}, "sites": [["Na", "2a", 0, 0, 0], ["Li", "2c", 0, 0, 0.5], ["Li", "4i", 0.3401, 0, 0.1615], ["Pa", "4i", 0.3427, 0, 0.6777], ["Te", "4i", 0.1689, 0, 0.5814], ["Te", "4i", 0.1746, 0, 0.087], ["Te", "4i", 0.497, 0, 0.2627]], "relaxed_in": "r²SCAN+rVV10", "starting_structure": "a calculated one from the Alexandria database"}, "ground_state": {"method": "r²SCAN+rVV10", "program": "dft", "energy_above_hull_meV_per_atom": 40, "magnetic_order": "antiferromagnetic"}, "notes_on_the_results": {"notes": ["Every transition is moved up by 0.82 eV, which makes the least direct gap 1.47 eV, as in HSE06. That is also its band gap.", "The transition across r²SCAN+rVV10's least direct gap is weak: its Kane energy 2|p|²/m is 0.02 eV, as a mean over polarisations. The first transition at that point whose mean Kane energy is 1 eV or more lies 1.90 eV higher.", "Some polarisation reaches 1 per μm at 1.48 eV, and at 1.82 eV all of them do, a spread of 0.33 eV. The first polarisation lies at 22° from a and the last at 38° from c, 58° apart. In between, the strongest absorption falls back to 1.7 per μm, at 1.65 eV.", "Up to 8 eV, the mean ε₂, smoothed by 0.1 eV, has peaks of 0.48 at 1.8 eV, 9.6 at 3.7 eV and 12 at 6.4 eV.", "Light of 589 nm lies above the direct gap, so the index there is the real part of a complex one, which we haven't tested and which can change fast with the wavelength. The mean index rises by 0.3746 from 656 to 486 nm, for an Abbe number of 5.3, which doesn't count, since the crystal absorbs at or near those wavelengths.", "Sunlight (AM1.5G) offers 30.0 mA/cm² above the band gap of 1.47 eV, of which a film 500 nm thick on a mirror, with no reflection at its front, absorbs 23.2. With only the radiative loss of a perfect absorber with that gap, a film's efficiency would be 25.0%. That is as uncertain as the absorption near the edge.", "The shift exceeds the gap that it corrects, so the strength of the absorption near the edge is uncertain. Where that absorption is strong, the index is uncertain too, even at long wavelengths. In a magnet one shift for all transitions is crude, and those within an ion's own shell, which colour many such crystals, are missing. With Pa, spin–orbit coupling could lower the edge by anything from almost nothing to about 1.2 eV, and no value from this spectrum is corrected for that. If p, d or f levels of Pa and Te form a band edge, spin–orbit coupling mixes them, which can brighten a weak or forbidden transition, though not one that parity forbids, and can shrink the spread between polarisations. r²SCAN+rVV10 misplaces the f levels of Pa, so the transitions from or to them are unreliable.", "The remaining notes are on the crystal's structure and ground state.", "The ground state's moments on protactinium are the spins alone, without the orbital moments that spin–orbit coupling brings. The real moments on protactinium, and their order, may be quite different, or they may vanish.", "Against the structure on which the magnetic orders were first compared, the lowest one's relaxation strains the crystal by up to 2.7%.", "The ground state's band edges weren't searched for again with spin–orbit coupling, so its gap with that may be too wide."]}, "run_times": {"this_property": ["HSE06 single point with band energies, 2 runs (24 atoms, 18 k-points, bands at 7 k-points, spin-polarised): 42 min to 2.2 h each on 32 vCPUs (Intel Xeon).", "PBEsol+U single point, 2 runs (24 atoms, 6 k-points, spin-polarised): 49 s to 2.6 min each on 4 vCPUs (Intel Xeon).", "PBEsol+U single point (24 atoms, 6 k-points, spin-polarised): 4.5 min on 16 vCPUs (Intel Xeon).", "PBEsol+U search for the lowest filling of the orbitals (24 atoms, 6 k-points, spin-polarised, light settings): 21 min on 4 vCPUs (Intel Xeon).", "r²SCAN+rVV10 single point with independent-particle optics, with its SCF unconverged, 2 runs (24 atoms, 64 k-points, spin-polarised): 13 min (1 k-point for the optics, 86 empty bands) and 15 min (172 empty bands) on 16 vCPUs (Intel Xeon).", "r²SCAN+rVV10 single point with independent-particle optics, 2 runs (24 atoms, 64 k-points, spin-polarised): 16 min (1 k-point for the optics, 86 empty bands) and 64 min (172 empty bands, k·p interpolation between the k-points) on 32 vCPUs (Intel Xeon).", "Together these used 147 vCPU-hours."]}}